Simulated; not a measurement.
{"material": "amorphous SiO₂/largely crystalline HfO₂ with an oxide layer of 50% Dy and 50% Li", "family": "dipole layers between amorphous silica and largely crystalline hafnia", "design": {"dopant": "Li", "codopant": "Dy", "share": 50}, "added_cations_1e14_per_cm2": {"Dy": 3.63, "Li": 3.63}, "method": "Learned potentials made this structure. NEP89 quenched the two films, and PET-MAD relaxed them, and then, with every mass set to 25 u, melted the middle of the stack at 5000 K, held it at 3200 K for 4.5 ps, cooled it to 1400 K in 9 ps and then to 100 K, and relaxed it. r²SCAN in our DFT code at 500 eV (PAW, Γ point, dipole correction) then relaxed it for up to 12 steps, towards 0.12 eV/Å. Atoms tagged 0 stayed where the potentials put them, and those tagged 2 moved as one body. The undoped stacks' and crystalline oxides' values were calculated beforehand in our DFT code, with the same PAW files. A threshold shift is the vacuum step of a blank, which is the same stack with a layer of HfO₂, less this stack's. The learned potential is poor for open 4f shells, so it melted Y in place of Dy, and only the DFT relaxation tells the two apart. There Dy is trivalent, with its 4f electrons held in the core, so their levels are left out of the gap.", "check_against_measurements": "This method missed its check: for six elements, differences between mean shifts were 0.32 V off, where 0.25 was allowed and predicting no change gives 0.44. That supports a large change's direction, and not its size. The other quantities are unchecked. Measured with Dy alone, in other stacks: about −0.25 V from a 1 nm cap, of which an unknown share reached the interface (Van Elshocht et al., Journal of Vacuum Science and Technology B 27, 209, 2009). No measured shift was compared for Li.", "limits": "There is no silicon channel, gate metal or fixed charge, and the layer was put at the interface by hand. The potentials have no explicit long-range electrostatics. PET-MAD's energies favour large dipoles more than r²SCAN's do, so it probably exaggerates differences between layers. The slab's free faces can set its gap. The melt's height is fixed by an assumed volume for each oxide, which the added thickness mostly repeats.", "note": "This is one small glass. Its step scatters from glass to glass by 0.6 to 1.2 V, depending on the layer, so only the mean of many is a prediction. A state's shares are as our DFT code divides it among the atoms, and another division would give other shares.", "caution": "Some of these results are doubtful; see the notes after them.", "zero_of_the_shifts": "The blank only adds HfO₂ to HfO₂, which should shift nothing, yet its vacuum step lies 0.26 ± 0.05 V from that of the stack with no layer, for an unknown cause. So the zero of these shifts is unsure by about that much, and those from the blank were mostly more negative than the measured ones.", "threshold_shift_of_all_cells_V": {"mean": -0.614, "standard_error": 0.071, "cells": 128, "mean_from_the_stack_with_no_layer": -0.349}, "r2SCAN": {"vacuum_step_hafnia_less_silica_eV": -1.975, "slab_gap_eV": 3.549, "highest_filled_state_shares": {"O": 0.93, "Si": 0.03, "Hf": 0.01, "Li": 0.03, "Dy": 0.0}, "lowest_empty_state_shares": {"O": 0.41, "Si": 0.0, "Hf": 0.58, "Li": 0.0, "Dy": 0.01}, "threshold_shift_V": -0.024, "largest_force_left_eV_per_angstrom": 0.072, "dopants": {"Dy": {"effective_coordination_number": 5.12, "oxygen_bond_angstrom": 2.264, "share_of_its_oxygens_on_Si": 0.47, "share_of_its_oxygens_on_Hf": 0.74}, "Li": {"effective_coordination_number": 2.5, "oxygen_bond_angstrom": 1.893, "share_of_its_oxygens_on_Si": 0.44, "share_of_its_oxygens_on_Hf": 0.67}}, "Si_O_Si_bridges": 38, "oxygens_on_one_Si": 20, "O_O_bonds": 0}, "HSE06_on_that_structure": {"vacuum_step_hafnia_less_silica_eV": -2.145, "slab_gap_eV": 4.607}, "structure_from_the_learned_potentials": {"cell_angstrom": [10.5, 10.5, 28.0], "elements": "O O O O Si O O Si O O O Si O O Si O O Si O O O O O O O O O O Si O Si O Si O O Si O Si O O O O Si O Si O O Si O O Si Si Si O O Si O O O O O Si Si O Si Si O Si Si Si O O O O O O O O O O O Hf Hf O Hf Hf O O O O O O O O O O O O O Hf O Hf O Hf O O O Hf O O O O Hf O O O O O Hf O Hf O Hf Hf Hf Hf Hf Hf Hf Hf O O O Hf Hf O O Hf O O O Hf O Hf O Li Li O O Li Dy Dy O O Dy O Dy O Li O", "tags": "1011110101001111001100110100100110001000100101010101011100000001010010011121111122212121112221212222221212111222111122121121111121221222222211121111111111111111", "positions_angstrom": [[1.395, 1.873, 9.894], [8.316, 8.392, 5.309], [4.073, 3.736, 19.248], [3.935, 1.5, 9.794], [2.813, 1.989, 10.834], [5.213, 5.227, 12.001], [6.318, 6.711, 5.13], [6.224, 2.69, 16.438], [1.421, 1.264, 5.384], [6.276, 0.679, 10.211], [6.534, 1.057, 5.809], [5.37, 5.598, 5.822], [4.158, 9.444, 10.064], [4.377, 5.203, 9.47], [8.63, 7.447, 10.821], [3.249, 3.562, 11.124], [9.181, 1.003, 5.451], [1.27, 0.757, 8.681], [6.103, 9.632, 13.386], [7.884, 2.052, 11.699], [0.269, 9.429, 5.585], [5.67, 9.144, 5.617], [7.289, 6.849, 11.596], [3.086, 7.442, 8.876], [2.613, 5.385, 7.425], [5.916, 3.291, 10.414], [7.86, 4.992, 7.987], [8.038, 2.604, 7.167], [4.694, 4.311, 10.759], [3.978, 0.631, 5.585], [2.709, 4.539, 6.041], [9.216, 6.251, 9.87], [2.71, 8.664, 9.932], [3.137, 3.019, 6.338], [5.168, 0.045, 7.883], [8.206, 8.943, 8.209], [1.55, 9.768, 9.375], [0.126, 0.5, 5.968], [1.202, 4.577, 5.449], [2.591, 0.856, 7.754], [5.237, 2.229, 17.643], [9.595, 8.329, 7.631], [6.825, 8.054, 5.892], [6.046, 6.616, 14.012], [2.78, 1.459, 6.254], [5.678, 2.105, 15.032], [8.992, 4.563, 5.647], [6.624, 5.801, 12.638], [10.44, 6.802, 5.657], [7.489, 1.749, 16.851], [10.389, 5.257, 6.13], [9.932, 0.522, 15.442], [3.793, 6.082, 8.266], [0.045, 3.325, 12.218], [9.401, 3.595, 9.598], [10.151, 5.474, 15.268], [3.939, 5.173, 5.153], [8.042, 10.459, 7.644], [7.034, 8.044, 7.521], [0.086, 0.824, 7.58], [4.993, 6.322, 7.223], [9.786, 8.22, 6.015], [7.77, 4.099, 6.637], [8.174, 8.696, 9.802], [9.235, 4.966, 8.856], [4.888, 0.238, 9.46], [6.305, 4.276, 5.979], [5.329, 0.082, 6.26], [6.335, 1.945, 11.269], [7.97, 1.132, 6.532], [10.423, 5.112, 7.764], [9.678, 7.983, 11.897], [9.73, 3.581, 19.206], [8.713, 6.144, 15.612], [5.743, 7.129, 22.815], [2.797, 8.283, 14.612], [1.799, 0.411, 19.006], [2.503, 3.039, 14.35], [9.337, 0.234, 19.172], [0.535, 6.315, 14.232], [8.506, 1.877, 21.053], [1.786, 8.874, 22.442], [4.372, 0.126, 21.342], [3.959, 10.436, 14.745], [9.619, 3.627, 21.342], [3.895, 1.704, 13.83], [5.784, 5.372, 20.859], [7.191, 7.084, 17.824], [8.905, 9.89, 16.023], [5.902, 8.668, 15.881], [8.185, 7.123, 22.868], [2.933, 0.125, 22.866], [3.256, 5.376, 21.054], [0.773, 8.968, 17.405], [0.492, 7.127, 22.814], [2.713, 1.206, 12.218], [5.743, 3.625, 22.817], [0.535, 8.873, 20.857], [2.933, 3.625, 22.87], [1.785, 5.375, 22.442], [8.184, 0.124, 22.866], [7.038, 8.874, 22.443], [0.016, 1.562, 16.61], [1.786, 1.873, 22.442], [4.873, 6.482, 16.894], [0.534, 5.376, 20.855], [6.541, 4.27, 16.427], [1.972, 8.839, 18.894], [2.71, 1.406, 16.582], [3.256, 1.876, 21.053], [8.508, 8.874, 21.053], [8.505, 5.376, 21.052], [6.74, 6.171, 16.026], [4.546, 0.308, 19.258], [1.621, 3.104, 18.324], [9.69, 6.939, 19.154], [8.184, 3.627, 22.869], [5.784, 1.867, 20.86], [4.878, 8.455, 14.208], [0.533, 1.866, 20.858], [1.613, 3.226, 16.116], [6.914, 9.637, 18.217], [7.036, 1.873, 22.444], [5.424, 8.319, 17.936], [3.675, 5.456, 18.205], [0.298, 5.36, 18.728], [2.376, 9.793, 15.885], [8.961, 3.07, 13.143], [4.37, 3.626, 21.346], [0.168, 1.72, 18.704], [2.933, 7.125, 22.867], [5.784, 8.873, 20.859], [1.98, 6.523, 18.694], [9.622, 0.126, 21.34], [7.036, 5.375, 22.444], [3.256, 8.875, 21.052], [0.493, 3.627, 22.811], [4.371, 7.127, 21.343], [5.743, 0.126, 22.815], [0.492, 0.125, 22.814], [10.212, 3.886, 14.79], [3.418, 1.847, 18.493], [4.476, 7.147, 19.281], [9.622, 7.126, 21.34], [5.317, 1.885, 12.484], [1.266, 4.121, 13.298], [7.143, 5.898, 19.45], [2.263, 8.138, 11.38], [3.043, 4.451, 16.647], [8.406, 2.169, 9.741], [6.769, 1.1, 18.908], [8.921, 8.757, 17.963], [0.713, 10.239, 14.759], [0.377, 5.137, 16.742], [0.938, 8.127, 13.073], [3.43, 9.015, 17.509], [7.016, 0.176, 15.031], [7.648, 4.645, 13.124], [0.38, 3.375, 10.489], [8.996, 1.302, 14.34]]}, "structure_after_r2SCAN": {"cell_angstrom": [10.5, 10.5, 28.0], "elements": "O O O O Si O O Si O O O Si O O Si O O Si O O O O O O O O O O Si O Si O Si O O Si O Si O O O O Si O Si O O Si O O Si Si Si O O Si O O O O O Si Si O Si Si O Si Si Si O O O O O O O O O O O Hf Hf O Hf Hf O O O O O O O O O O O O O Hf O Hf O Hf O O O Hf O O O O Hf O O O O O Hf O Hf O Hf Hf Hf Hf Hf Hf Hf Hf O O O Hf Hf O O Hf O O O Hf O Hf O Li Li O O Li Dy Dy O O Dy O Dy O Li O", "tags": "1011110101001111001100110100100110001000100101010101011100000001010010011121111122212121112221212222221212111222111122121121111121221222222211121111111111111111", "positions_angstrom": [[1.372, 1.846, 9.906], [8.316, 8.392, 5.309], [4.039, 3.814, 18.888], [3.891, 1.417, 9.824], [2.78, 1.942, 10.852], [5.194, 5.124, 11.956], [6.318, 6.711, 5.13], [6.375, 2.816, 16.208], [1.421, 1.264, 5.384], [6.263, 0.62, 10.179], [6.534, 1.057, 5.809], [5.37, 5.598, 5.822], [4.155, 9.381, 10.053], [4.351, 5.21, 9.471], [8.575, 7.442, 10.766], [3.216, 3.524, 11.071], [9.181, 1.003, 5.451], [1.27, 0.757, 8.681], [6.191, 9.603, 13.082], [7.871, 2.081, 11.553], [0.269, 9.429, 5.585], [5.67, 9.144, 5.617], [7.182, 6.817, 11.393], [3.072, 7.447, 8.809], [2.613, 5.385, 7.425], [5.857, 3.228, 10.298], [7.86, 4.992, 7.987], [8.038, 2.604, 7.167], [4.662, 4.248, 10.699], [3.978, 0.631, 5.585], [2.709, 4.539, 6.041], [9.236, 6.264, 9.847], [2.693, 8.641, 9.868], [3.137, 3.019, 6.338], [5.168, 0.045, 7.883], [8.206, 8.943, 8.209], [1.549, 9.761, 9.351], [0.126, 0.5, 5.968], [1.202, 4.577, 5.449], [2.591, 0.856, 7.754], [5.342, 2.338, 17.374], [9.595, 8.329, 7.631], [6.825, 8.054, 5.892], [6.045, 6.648, 13.802], [2.78, 1.459, 6.254], [5.788, 2.21, 14.829], [8.992, 4.563, 5.647], [6.604, 5.776, 12.481], [10.44, 6.802, 5.657], [7.645, 1.906, 16.638], [10.389, 5.257, 6.13], [9.953, 0.53, 15.1], [3.793, 6.082, 8.266], [0.153, 3.428, 12.079], [9.391, 3.595, 9.598], [10.115, 5.538, 14.981], [3.939, 5.173, 5.153], [8.042, 10.459, 7.644], [7.034, 8.044, 7.521], [0.086, 0.824, 7.58], [4.993, 6.322, 7.223], [9.786, 8.22, 6.015], [7.77, 4.099, 6.637], [8.166, 8.722, 9.792], [9.235, 4.966, 8.856], [4.87, 0.188, 9.456], [6.305, 4.276, 5.979], [5.329, 0.082, 6.26], [6.316, 1.914, 11.187], [7.97, 1.132, 6.532], [10.423, 5.112, 7.764], [9.557, 7.972, 11.898], [9.762, 3.662, 18.85], [8.768, 6.36, 15.344], [5.727, 7.206, 22.448], [2.81, 8.355, 14.337], [1.819, 0.49, 18.587], [2.513, 3.254, 14.063], [9.325, 0.302, 18.822], [0.591, 6.215, 13.901], [8.489, 1.954, 20.685], [1.769, 8.951, 22.074], [4.356, 0.203, 20.975], [4.121, 10.436, 14.542], [9.603, 3.704, 20.975], [3.899, 1.81, 13.809], [5.768, 5.449, 20.492], [7.188, 7.206, 17.576], [8.895, 9.932, 15.681], [5.97, 8.677, 15.579], [8.169, 7.2, 22.5], [2.917, 0.202, 22.498], [3.24, 5.453, 20.686], [0.76, 9.014, 17.072], [0.476, 7.204, 22.446], [2.69, 1.186, 12.251], [5.727, 3.702, 22.45], [0.519, 8.95, 20.489], [2.917, 3.702, 22.502], [1.769, 5.452, 22.074], [8.168, 0.202, 22.498], [7.021, 8.951, 22.075], [0.1, 1.554, 16.238], [1.77, 1.95, 22.074], [4.898, 6.565, 16.597], [0.518, 5.453, 20.488], [6.648, 4.403, 16.199], [1.965, 8.877, 18.544], [2.854, 1.536, 16.083], [3.24, 1.953, 20.686], [8.491, 8.951, 20.685], [8.489, 5.453, 20.684], [6.775, 6.308, 15.764], [4.554, 0.367, 18.884], [1.641, 3.099, 17.92], [9.676, 7.018, 18.804], [8.168, 3.704, 22.502], [5.767, 1.944, 20.492], [4.911, 8.503, 13.909], [0.517, 1.943, 20.49], [1.564, 3.372, 15.765], [6.916, 9.769, 17.817], [7.02, 1.95, 22.076], [5.428, 8.45, 17.629], [3.686, 5.564, 17.871], [0.288, 5.465, 18.39], [2.412, 9.852, 15.563], [9.027, 3.133, 12.907], [4.354, 3.703, 20.978], [0.184, 1.768, 18.326], [2.917, 7.202, 22.5], [5.768, 8.95, 20.492], [1.971, 6.629, 18.372], [9.606, 0.203, 20.973], [7.02, 5.452, 22.076], [3.24, 8.952, 20.685], [0.477, 3.704, 22.444], [4.355, 7.204, 20.975], [5.727, 0.203, 22.448], [0.476, 0.202, 22.446], [10.06, 3.926, 14.633], [3.465, 1.926, 18.084], [4.443, 7.269, 18.943], [9.606, 7.203, 20.973], [5.296, 1.856, 12.408], [1.401, 4.452, 12.954], [7.138, 5.951, 19.081], [2.219, 8.073, 11.287], [2.986, 4.599, 16.35], [8.354, 2.183, 9.573], [6.861, 1.188, 18.604], [8.91, 8.837, 17.61], [0.717, 10.216, 14.426], [0.399, 5.254, 16.422], [0.889, 8.159, 12.934], [3.427, 9.08, 17.173], [7.006, 0.232, 14.7], [7.69, 4.692, 12.968], [0.459, 3.428, 10.345], [9.02, 1.329, 14.024]]}, "notes_on_the_results": {"known_limit": "Where our DFT code holds a lanthanide's 4f shell in the core, it uses pslibrary's PAW files with an added f projector. That projector was set by agreement with VASP, so a repeat in VASP isn't wholly independent. "}, "run_times": ["melt and quench of 2 cells with the learned potential PET-MAD, 64 runs (160 atoms): 2,082 to 7,195 s each on 4 vCPUs (AMD EPYC, Intel Xeon).", "r²SCAN relaxation in our DFT code, 128 runs (160 atoms): 103 to 866 s each on 16 vCPUs (AMD EPYC, Intel Xeon).", "HSE06 single point in our DFT code, 4 runs (160 atoms): 633 to 886 s each on 16 vCPUs (AMD EPYC, Intel Xeon)."]}